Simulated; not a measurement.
{"formula": "Sc2Co12B7", "space_group": "P-6", "property": "electric field gradients and quadrupole couplings", "method": {"name": "r²SCAN", "program": "dft", "known_error": "In our tests on 74 crystals, none a known magnet or with a U, 83 quadrupole couplings lay typically 10% from the measured ones, but small ones can be far off, and in four salts with nearly degenerate d orbitals Fe's Mössbauer splittings were mostly 1.6 to 3 times too large."}, "notes": ["The gradients are for atoms at rest. Vzz is the tensor's principal value of largest size. A coupling is the size of eQVzz/h, for the isotope's tabulated quadrupole moment Q (Stone, IAEA, INDC(NDS)-0833, 2021). A site's number counts its element's sites in the structure's order.", "The remaining notes are on the crystal's structure and ground state.", "r²SCAN puts the magnetic metals Cr, Fe and Co too low in energy beside many of their compounds, so one that has been made can seem unstable, most of all where that element is among its competing phases.", "r²SCAN can give a metal moments that are too large, or that the real one lacks, and can choose the wrong order."], "caution": "The crystal's structure or ground state is in some doubt; see the notes after the results.", "structure": {"cell": {"a": 8.257, "c": 3.33}, "sites": [["Sc", "1a", 0, 0, 0], ["Sc", "1d", "1/3", "2/3", 0.5], ["Co", "3j", 0.0933, 0.3912, 0], ["Co", "3j", 0.3913, 0.217, 0], ["Co", "3k", 0.0576, 0.7696, 0.5], ["Co", "3k", 0.5478, 0.1213, 0.5], ["B", "1e", "2/3", "1/3", 0], ["B", "3j", 0.0789, 0.6319, 0], ["B", "3k", 0.2699, 0.0489, 0.5]], "relaxed_in": "r²SCAN", "starting_structure": "a calculated one from the Alexandria database"}, "values": {"sites": {"Sc1": {"Vzz_1e21_V_per_m2": 0.77, "asymmetry": 0.07, "isotope": "45Sc", "quadrupole_coupling_size_MHz": 4.08, "highest_NQR_line_MHz": 0.873}, "Sc2": {"Vzz_1e21_V_per_m2": -0.96, "asymmetry": 0.03, "isotope": "45Sc", "quadrupole_coupling_size_MHz": 5.1, "highest_NQR_line_MHz": 1.09}, "Co1": {"Vzz_1e21_V_per_m2": -2.61, "asymmetry": 0.2, "isotope": "59Co", "quadrupole_coupling_size_MHz": 26.5, "highest_NQR_line_MHz": 5.65}, "Co2": {"Vzz_1e21_V_per_m2": 2.17, "asymmetry": 0.19, "isotope": "59Co", "quadrupole_coupling_size_MHz": 22.1, "highest_NQR_line_MHz": 4.71}, "Co3": {"Vzz_1e21_V_per_m2": 3.42, "asymmetry": 0.67, "isotope": "59Co", "quadrupole_coupling_size_MHz": 34.7, "highest_NQR_line_MHz": 7.09}, "Co4": {"Vzz_1e21_V_per_m2": 6.07, "asymmetry": 0.5, "isotope": "59Co", "quadrupole_coupling_size_MHz": 61.7, "highest_NQR_line_MHz": 12.9}, "B1": {"Vzz_1e21_V_per_m2": 0.47, "asymmetry": 0.01, "Vzz_axis": "along c", "isotope": "11B", "quadrupole_coupling_size_MHz": 0.463, "highest_NQR_line_MHz": 0.232}, "B2": {"Vzz_1e21_V_per_m2": 0.42, "asymmetry": 0.65, "Vzz_axis": "along c", "isotope": "11B", "quadrupole_coupling_size_MHz": 0.408, "highest_NQR_line_MHz": 0.218}, "B3": {"Vzz_1e21_V_per_m2": 0.23, "asymmetry": 0.27, "Vzz_axis": "at right angles to c", "isotope": "11B", "quadrupole_coupling_size_MHz": 0.23, "highest_NQR_line_MHz": 0.116}}}, "ground_state": {"method": "r²SCAN", "program": "dft", "energy_above_hull_meV_per_atom": 84, "magnetic_order": "antiferromagnetic", "kind_of_order_is_decided_in_this_method": false}, "notes_on_the_results": {"notes": ["By Löwdin's projections, B1's p orbital along the axis of Vzz holds 0.95 electrons, and the two across it 0.93 each on average; B2's p orbital along the axis of Vzz holds 0.91 electrons, and the two across it 0.95 each on average; B3's p orbital along the axis of Vzz holds 0.95 electrons, and the two across it 0.96 each on average. These counts move charge from anions to cations, so they compare only between sites with like neighbours, and to about 0.03 electron. In our tests an imbalance of under 0.2 electron followed the gradient poorly.", "At Sc1, Sc2, Co1, Co2, Co3 and Co4, a coarser mesh of k-points may change the gradient by up to a quarter, or by 0.04 × 10²¹ V/m² where it is small.", "The gradients are those of the magnetic state, whose order, uneven filling of the orbitals or slight distortion can give a site a gradient or an asymmetry that the structure's symmetry forbids. Where it makes a site's atoms differ, the largest is given. Vzz runs from +2.05 to +2.17 at Co2 and from +3.24 to +3.42 at Co3. An NQR line leaves out the hyperfine field of that order, which would split it.", "The remaining notes are on the crystal's structure and ground state.", "The magnetic order is undecided, since the lowest states are too close to rank with confidence."]}, "run_times": {"this_property": ["r²SCAN single point with electric field gradients, 2 runs (42 atoms, spin-polarised): 6.8 min (140 k-points) and 15 min (260 k-points) on 16 vCPUs (Intel Xeon).", "r²SCAN single point (42 atoms, 270 k-points, spin-polarised): 18 min on 16 vCPUs (Intel Xeon).", "Together these used 11 vCPU-hours."]}}